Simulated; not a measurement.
{"formula": "ZnTiAs2O6", "space_group": "Cm", "property": "spin–orbit splittings at the band edges", "method": {"name": "r²SCAN with spin–orbit coupling", "program": "dft", "known_error": "In our tests on 11 semiconductors with no atom heavier than tellurium, r²SCAN's split-off energies were typically 5% under the measured ones (in Carrier and Wei, arXiv:cond-mat/0403409), while its gaps are usually too narrow, and its spin splittings have had only one test against measurement (Sakano et al., arXiv:1205.3005)."}, "notes": ["The bands, and so the gap, were made self-consistent with spin–orbit coupling, with no atom moved.", "Coordinates of k are in the reciprocal axes of the conventional cell.", "The remaining notes are on the crystal's structure and ground state.", "In a wide-gap oxide of Ti, V, Nb, Ta, Mo or W, the gap in r²SCAN is typically 0 to 15% below the measured edge of absorption, by our tests."], "structure": {"cell": {"a": 9.525, "b": 5.705, "c": 6.402, "beta": 128.25}, "sites": [["Zn", "2a", 0, 0, 0], ["Ti", "2a", 0.4969, 0, 0.5647], ["As", "2a", 0.1756, 0, 0.5988], ["As", "2a", 0.6842, 0, 0.0921], ["O", "2a", 0.2411, 0, 0.385], ["O", "2a", 0.7604, 0, 0.8926], ["O", "4b", 0.0221, 0.2413, 0.4169], ["O", "4b", 0.0245, 0.2829, 0.8618]], "relaxed_in": "r²SCAN", "starting_structure": "a calculated one from the Alexandria database"}, "values": {"r²SCAN_gap_without_the_coupling_eV": 3.13, "r²SCAN_gap_with_the_coupling_eV": 3.13, "valence_top_at": "near k = (1.08, 0.21, −0.19)", "conduction_bottom_at": "near k = (0, 0.17, 0.5)", "valence_spin_splitting_meV": 3, "conduction_spin_splitting_meV": 1}, "ground_state": {"method": "r²SCAN", "program": "dft", "energy_above_hull_meV_per_atom": 76, "magnetic_order": "none"}, "notes_on_the_results": {"notes": ["Without the coupling, neither edge is a threefold level that lies clear of the other bands, so no split-off energy is given.", "Spins at the valence edge: the band's two branches lie 2.7 meV apart. The edge is a valley away from the k-points at which time reversal makes them meet, so it has no linear coefficient. Of such points the band comes nearest to the edge at the zone-boundary point k = (1, 0, −0.5), 15 meV lower, near which its branches part by 2αk, with α of 0.05 eV Å along [0 1 0], under 0.05 along [1 0 −2], and next to nothing at right angles to both.", "Spins at the conduction edge: the band's two branches lie within 1 meV of each other. The edge lies 0.183 Å⁻¹ from the zone-boundary point k = (0, 0, 0.5), where time reversal makes them meet, and 3.4 meV lower than the band there. That is more than the splitting, so the edge has been moved by something else, and no linear coefficient describes it.", "The remaining notes are on the crystal's structure and ground state.", "The crystal's relaxation began in space group P1 with 10 atoms in the primitive cell, and ended within 0.03 Å of the higher symmetry of space group Cm."]}, "run_times": {"this_property": ["r²SCAN+SOC single point with band energies (10 atoms, 4×4×4 k-mesh, with a search for the band edges over many further k-points): 20 s on 16 vCPUs (AMD EPYC)."]}}